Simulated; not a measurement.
{"formula": "Ag5GaAl6", "space_group": "C2/m", "property": "electric field gradients and quadrupole couplings", "method": {"name": "r²SCAN", "program": "dft", "known_error": "In our tests on 74 crystals, 83 quadrupole couplings of various elements lay typically 10% from the measured ones, and within 25% four times in five, though small ones can be far off."}, "notes": ["The gradients are for atoms at rest. Vzz is the tensor's principal value of largest size. A coupling is the size of eQVzz/h, for the isotope's tabulated quadrupole moment Q (Stone, IAEA, INDC(NDS)-0833, 2021). A site's number counts its element's sites in the structure's order."], "caution": "Some of these results are doubtful; see the notes after them.", "values": {"sites": {"Ag1": {"Vzz_1e21_V_per_m2": -3.46, "asymmetry": 0.25}, "Ag2": {"Vzz_1e21_V_per_m2": -3.12, "asymmetry": 0.02}, "Ag3": {"Vzz_1e21_V_per_m2": -5.66, "asymmetry": 0.05}, "Ga": {"Vzz_1e21_V_per_m2": -8.13, "asymmetry": 0.06, "isotope": "69Ga", "quadrupole_coupling_size_MHz": 33.6, "highest_NQR_line_MHz": 16.8}, "Al1": {"Vzz_1e21_V_per_m2": -1.19, "asymmetry": 0.38, "Vzz_axis": "at 33° to its shortest bond (to Ag)", "isotope": "27Al", "quadrupole_coupling_size_MHz": 4.23, "highest_NQR_line_MHz": 1.23}, "Al2": {"Vzz_1e21_V_per_m2": -1.09, "asymmetry": 0.25, "Vzz_axis": "at 50° to its shortest bond (to Ag)", "isotope": "27Al", "quadrupole_coupling_size_MHz": 3.86, "highest_NQR_line_MHz": 1.14}}}, "structure": {"cell": {"a": 5.137, "b": 8.825, "c": 8.923, "beta": 101.29}, "sites": [["Ag", "2a", 0, 0, 0], ["Ag", "4g", 0, 0.3332, 0], ["Ag", "4h", 0, 0.1668, 0.5], ["Ga", "2d", 0, 0.5, 0.5], ["Al", "4i", 0.2459, 0, 0.7503], ["Al", "8j", 0.2487, 0.1678, 0.2497]], "relaxed_in": "r²SCAN", "starting_structure": "a calculated one from the Alexandria database"}, "ground_state": {"method": "r²SCAN", "program": "dft", "energy_above_hull_meV_per_atom": 42, "magnetic_order": "none"}, "notes_on_the_results": {"notes": ["By Löwdin's projections, Al1's p orbital along the axis of Vzz holds 0.93 electrons, and the two across it 0.71 each on average; Al2's p orbital along the axis of Vzz holds 0.91 electrons, and the two across it 0.71 each on average. These counts move charge from anions to cations, so they compare only between sites with like neighbours, and to about 0.03 electron. In our tests such counts followed large changes of a gradient, but not always those of about 10%.", "At Ag1, Ag2, Ag3 and Ga, a coarser mesh of k-points may change the gradient by up to a quarter, or by 0.04 × 10²¹ V/m² where it is small."]}, "run_times": {"this_property": ["r²SCAN single point with electric field gradients, 2 runs (12 atoms): 10 s (480 k-points) and 19 s (1,008 k-points) on 16 vCPUs (AMD EPYC).", "r²SCAN single point (12 atoms, 480 k-points): 16 s on 16 vCPUs (AMD EPYC).", "Together these used 12 vCPU-minutes."]}}